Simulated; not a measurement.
{"series": "Fluorite oxides with 2 Y on cation sites, 1 Ti on cation sites and 1 anion vacancy, in a cell of 32 formula units, stress-free", "what_changes": "the host", "about": "These values are gathered from the members' own records, and the series may have further members that aren't given here. A pair of members is compared in the methods that have both. The methods disagree on it if two put it in opposite orders, each by more than any stated margin, and it's otherwise too close to tell if one is within that margin. Signs are counted likewise. A percentage is null where the mean size is within the margin. Agreement between methods doesn't show that they're right.", "quantities": [{"quantity": "the monoclinic (P2₁/c) phase's energy over the polar phase's, in meV per formula unit", "methods_and_checks": ["DFT, from structures that the learned potential PET-MAD proposed. Each semilocal functional has its own relaxations, and any other method is a single point on those of r²SCAN+rVV10. The nearest checks against measurements follow, for r²SCAN+rVV10. The tetragonal phase's energy over the monoclinic's at 0 K, against the heats of that change in hot HfO2 and ZrO2: 28% too high on 2 values (mark 30%); the change is 98% off. This missed our marks. Whether the dopants with which one lab found a high remanent polarisation (Y, La, Sr, Ba, Nd, Sm and Er) favour polar over monoclinic HfO2, at 6.25%, more than those with a low one (Al, Ga, In, Mg, Co and Ni): 42 of 42 pairs go the right way. This met our marks. The order within either group wasn't tested. Which way HfO2's phases move with more Y, Sr, Ba, Mg or Ce, against experiment: 5 of 6 go the right way. This met our marks. The wrong one is Mg's."], "members": [{"member": "Hf0.5Zr0.5O2", "r²SCAN+rVV10": -34.3, "r²SCAN": -50.3, "PBEsol": -50.7, "LDA": -38.2, "HSE06": -61.3}, {"member": "HfO2", "r²SCAN+rVV10": -40.6, "r²SCAN": -57.1, "PBEsol": -55.9, "LDA": -44.5, "HSE06": -65.9}, {"member": "ZrO2", "r²SCAN+rVV10": -32.0, "r²SCAN": -47.4, "PBEsol": -48.8, "LDA": -35.5, "HSE06": -60.4}], "agreement": {"margin": 2.0, "all methods": {"on_each_member's_sign": {"agree": 3, "disagree": 0}, "on_each_pair's_order": {"agree": 2, "disagree": 0, "too_close_to_tell": 1}}, "r²SCAN against r²SCAN+rVV10": {"on_each_member's_sign": {"agree": 3, "disagree": 0}, "on_each_pair's_order": {"agree": 3, "disagree": 0}, "mean_difference": -16.0, "mean_absolute_difference_as_percent_of_the_mean_size": 44.8, "mean_absolute_difference_in_changes_between_members_as_percent_of_their_mean_size": 12.8}, "PBEsol against r²SCAN+rVV10": {"on_each_member's_sign": {"agree": 3, "disagree": 0}, "on_each_pair's_order": {"agree": 2, "disagree": 0, "too_close_to_tell": 1}, "mean_difference": -16.2, "mean_absolute_difference_as_percent_of_the_mean_size": 45.4, "mean_absolute_difference_in_changes_between_members_as_percent_of_their_mean_size": 17.4}, "LDA against r²SCAN+rVV10": {"on_each_member's_sign": {"agree": 3, "disagree": 0}, "on_each_pair's_order": {"agree": 3, "disagree": 0}, "mean_difference": -3.77, "mean_absolute_difference_as_percent_of_the_mean_size": 10.6, "mean_absolute_difference_in_changes_between_members_as_percent_of_their_mean_size": 4.7}, "HSE06 against r²SCAN+rVV10": {"on_each_member's_sign": {"agree": 3, "disagree": 0}, "on_each_pair's_order": {"agree": 2, "disagree": 0, "too_close_to_tell": 1}, "mean_difference": -26.9, "mean_absolute_difference_as_percent_of_the_mean_size": 75.5, "mean_absolute_difference_in_changes_between_members_as_percent_of_their_mean_size": 36.0}}}, {"quantity": "the tetragonal (P4₂/nmc) phase's energy over the polar phase's, in meV per formula unit", "methods_and_checks": ["DFT, from structures that the learned potential PET-MAD proposed. Each semilocal functional has its own relaxations, and any other method is a single point on those of r²SCAN+rVV10. The nearest checks against measurements follow, for r²SCAN+rVV10. The tetragonal phase's energy over the monoclinic's at 0 K, against the heats of that change in hot HfO2 and ZrO2: 28% too high on 2 values (mark 30%); the change is 98% off. This missed our marks. Whether the dopants with which one lab found a high remanent polarisation (Y, La, Sr, Ba, Nd, Sm and Er) favour polar over monoclinic HfO2, at 6.25%, more than those with a low one (Al, Ga, In, Mg, Co and Ni): 42 of 42 pairs go the right way. This met our marks. The order within either group wasn't tested. Which way HfO2's phases move with more Y, Sr, Ba, Mg or Ce, against experiment: 5 of 6 go the right way. This met our marks. The wrong one is Mg's."], "members": [{"member": "Hf0.5Zr0.5O2", "r²SCAN+rVV10": 6.7, "r²SCAN": 12.5, "PBEsol": 6.5, "LDA": -8.4, "HSE06": 9.6}, {"member": "HfO2", "r²SCAN+rVV10": 24.8, "r²SCAN": 28.7, "PBEsol": 23.3, "LDA": 13.3, "HSE06": 24.0}, {"member": "ZrO2", "r²SCAN+rVV10": -15.3, "r²SCAN": -8.8, "PBEsol": -13.0, "LDA": -31.3, "HSE06": -7.5}], "agreement": {"margin": 2.0, "all methods": {"on_each_member's_sign": {"agree": 2, "disagree": 1}, "on_each_pair's_order": {"agree": 3, "disagree": 0}}, "r²SCAN against r²SCAN+rVV10": {"on_each_member's_sign": {"agree": 3, "disagree": 0}, "on_each_pair's_order": {"agree": 3, "disagree": 0}, "mean_difference": 5.4, "mean_absolute_difference_as_percent_of_the_mean_size": 34.6, "mean_absolute_difference_in_changes_between_members_as_percent_of_their_mean_size": 6.5}, "PBEsol against r²SCAN+rVV10": {"on_each_member's_sign": {"agree": 3, "disagree": 0}, "on_each_pair's_order": {"agree": 3, "disagree": 0}, "mean_difference": 0.2, "mean_absolute_difference_as_percent_of_the_mean_size": 8.5, "mean_absolute_difference_in_changes_between_members_as_percent_of_their_mean_size": 9.5}, "LDA against r²SCAN+rVV10": {"on_each_member's_sign": {"agree": 2, "disagree": 1}, "on_each_pair's_order": {"agree": 3, "disagree": 0}, "mean_difference": -14.2, "mean_absolute_difference_as_percent_of_the_mean_size": 91.0, "mean_absolute_difference_in_changes_between_members_as_percent_of_their_mean_size": 11.2}, "HSE06 against r²SCAN+rVV10": {"on_each_member's_sign": {"agree": 3, "disagree": 0}, "on_each_pair's_order": {"agree": 3, "disagree": 0}, "mean_difference": 3.3, "mean_absolute_difference_as_percent_of_the_mean_size": 24.6, "mean_absolute_difference_in_changes_between_members_as_percent_of_their_mean_size": 21.4}}}, {"quantity": "the polar phase's gap, in eV", "methods_and_checks": ["DFT, from structures that the learned potential PET-MAD proposed. Each semilocal functional has its own relaxations, and any other method is a single point on those of r²SCAN+rVV10. The gap counts a defect's level. The nearest checks against measurements follow. The HSE06 gap, against a film of Hf0.5Zr0.5O2: 6% too high on 1 value (mark 10%). This met our marks."], "members": [{"member": "Hf0.5Zr0.5O2", "r²SCAN+rVV10": 3.1, "r²SCAN": 3.08, "PBEsol": 2.72, "LDA": 2.75, "HSE06": 4.37}, {"member": "HfO2", "r²SCAN+rVV10": 3.05, "r²SCAN": 3.03, "PBEsol": 2.68, "LDA": 2.7, "HSE06": 4.32}, {"member": "ZrO2", "r²SCAN+rVV10": 3.12, "r²SCAN": 3.11, "PBEsol": 2.75, "LDA": 2.77, "HSE06": 4.38}], "agreement": {"margin": 0.03, "all methods": {"on_each_member's_sign": {"agree": 3, "disagree": 0}, "on_each_pair's_order": {"agree": 2, "disagree": 0, "too_close_to_tell": 1}}, "r²SCAN against r²SCAN+rVV10": {"on_each_member's_sign": {"agree": 3, "disagree": 0}, "on_each_pair's_order": {"agree": 2, "disagree": 0, "too_close_to_tell": 1}, "mean_difference": -0.0167, "mean_absolute_difference_as_percent_of_the_mean_size": 0.5, "mean_absolute_difference_in_changes_between_members_as_percent_of_their_mean_size": 14.3}, "PBEsol against r²SCAN+rVV10": {"on_each_member's_sign": {"agree": 3, "disagree": 0}, "on_each_pair's_order": {"agree": 2, "disagree": 0, "too_close_to_tell": 1}, "mean_difference": -0.373, "mean_absolute_difference_as_percent_of_the_mean_size": 12.1, "mean_absolute_difference_in_changes_between_members_as_percent_of_their_mean_size": 14.3}, "LDA against r²SCAN+rVV10": {"on_each_member's_sign": {"agree": 3, "disagree": 0}, "on_each_pair's_order": {"agree": 2, "disagree": 0, "too_close_to_tell": 1}, "mean_difference": -0.35, "mean_absolute_difference_as_percent_of_the_mean_size": 11.3, "mean_absolute_difference_in_changes_between_members_as_percent_of_their_mean_size": 0.0}, "HSE06 against r²SCAN+rVV10": {"on_each_member's_sign": {"agree": 3, "disagree": 0}, "on_each_pair's_order": {"agree": 2, "disagree": 0, "too_close_to_tell": 1}, "mean_difference": 1.27, "mean_absolute_difference_as_percent_of_the_mean_size": 41.0, "mean_absolute_difference_in_changes_between_members_as_percent_of_their_mean_size": 14.3}}}, {"quantity": "the barrier to uniform reversal by the tetragonal structure, in meV per formula unit", "methods_and_checks": ["DFT, from structures that the learned potential PET-MAD proposed. Each semilocal functional has its own relaxations, and any other method is a single point on those of r²SCAN+rVV10. A barrier is its top over the starting state, so it leaves out the larger climb from any lower structure on the way. Barriers have no measured values. The nearest checks against measurements follow, for r²SCAN+rVV10. The steepest slope of a uniform reversal's energy against its polarisation, on the route where it's least, against the coercive fields along c of (111) HfO2 films with Ce, Y or Zr: 7.7 times as large on 5 values (mark 50%). This missed our marks. Films switch by nuclei and moving walls."], "members": [{"member": "Hf0.5Zr0.5O2", "r²SCAN+rVV10": 33.7, "r²SCAN": 34.3, "PBEsol": 32.7, "LDA": 27.3, "HSE06": 34.3}, {"member": "HfO2", "r²SCAN+rVV10": 49.7, "r²SCAN": 48.9, "PBEsol": 46.7, "LDA": 48.1, "HSE06": 46.8}, {"member": "ZrO2", "r²SCAN+rVV10": 21.0, "r²SCAN": 21.5, "PBEsol": 21.4, "LDA": 16.7, "HSE06": 22.0}], "agreement": {"margin": 2.0, "all methods": {"on_each_member's_sign": {"agree": 3, "disagree": 0}, "on_each_pair's_order": {"agree": 3, "disagree": 0}}, "r²SCAN against r²SCAN+rVV10": {"on_each_member's_sign": {"agree": 3, "disagree": 0}, "on_each_pair's_order": {"agree": 3, "disagree": 0}, "mean_difference": 0.1, "mean_absolute_difference_as_percent_of_the_mean_size": 1.8, "mean_absolute_difference_in_changes_between_members_as_percent_of_their_mean_size": 4.9}, "PBEsol against r²SCAN+rVV10": {"on_each_member's_sign": {"agree": 3, "disagree": 0}, "on_each_pair's_order": {"agree": 3, "disagree": 0}, "mean_difference": -1.2, "mean_absolute_difference_as_percent_of_the_mean_size": 4.2, "mean_absolute_difference_in_changes_between_members_as_percent_of_their_mean_size": 11.8}, "LDA against r²SCAN+rVV10": {"on_each_member's_sign": {"agree": 3, "disagree": 0}, "on_each_pair's_order": {"agree": 3, "disagree": 0}, "mean_difference": -4.1, "mean_absolute_difference_as_percent_of_the_mean_size": 11.8, "mean_absolute_difference_in_changes_between_members_as_percent_of_their_mean_size": 16.7}, "HSE06 against r²SCAN+rVV10": {"on_each_member's_sign": {"agree": 3, "disagree": 0}, "on_each_pair's_order": {"agree": 3, "disagree": 0}, "mean_difference": -0.433, "mean_absolute_difference_as_percent_of_the_mean_size": 4.3, "mean_absolute_difference_in_changes_between_members_as_percent_of_their_mean_size": 13.6}}}, {"quantity": "the barrier to uniform reversal across the cation planes, in meV per formula unit", "methods_and_checks": ["DFT, from structures that the learned potential PET-MAD proposed. Each semilocal functional has its own relaxations, and any other method is a single point on those of r²SCAN+rVV10. A barrier is its top over the starting state, so it leaves out the larger climb from any lower structure on the way. Barriers have no measured values. The nearest checks against measurements follow, for r²SCAN+rVV10. The steepest slope of a uniform reversal's energy against its polarisation, on the route where it's least, against the coercive fields along c of (111) HfO2 films with Ce, Y or Zr: 7.7 times as large on 5 values (mark 50%). This missed our marks. Films switch by nuclei and moving walls."], "members": [{"member": "Hf0.5Zr0.5O2", "r²SCAN+rVV10": 139.9, "r²SCAN": 149.1, "PBEsol": 140.6, "LDA": 140.1, "HSE06": 164.9}, {"member": "HfO2", "r²SCAN+rVV10": 155.6, "r²SCAN": 165.2, "PBEsol": 154.4, "LDA": 153.6, "HSE06": 178.8}, {"member": "ZrO2", "r²SCAN+rVV10": 122.9, "r²SCAN": 132.6, "PBEsol": 125.4, "LDA": 124.8, "HSE06": 149.8}], "agreement": {"margin": 2.0, "all methods": {"on_each_member's_sign": {"agree": 3, "disagree": 0}, "on_each_pair's_order": {"agree": 3, "disagree": 0}}, "r²SCAN against r²SCAN+rVV10": {"on_each_member's_sign": {"agree": 3, "disagree": 0}, "on_each_pair's_order": {"agree": 3, "disagree": 0}, "mean_difference": 9.5, "mean_absolute_difference_as_percent_of_the_mean_size": 6.8, "mean_absolute_difference_in_changes_between_members_as_percent_of_their_mean_size": 1.5}, "PBEsol against r²SCAN+rVV10": {"on_each_member's_sign": {"agree": 3, "disagree": 0}, "on_each_pair's_order": {"agree": 3, "disagree": 0}, "mean_difference": 0.667, "mean_absolute_difference_as_percent_of_the_mean_size": 1.1, "mean_absolute_difference_in_changes_between_members_as_percent_of_their_mean_size": 11.3}, "LDA against r²SCAN+rVV10": {"on_each_member's_sign": {"agree": 3, "disagree": 0}, "on_each_pair's_order": {"agree": 3, "disagree": 0}, "mean_difference": 0.0333, "mean_absolute_difference_as_percent_of_the_mean_size": 1.0, "mean_absolute_difference_in_changes_between_members_as_percent_of_their_mean_size": 11.9}, "HSE06 against r²SCAN+rVV10": {"on_each_member's_sign": {"agree": 3, "disagree": 0}, "on_each_pair's_order": {"agree": 3, "disagree": 0}, "mean_difference": 25.0, "mean_absolute_difference_as_percent_of_the_mean_size": 17.9, "mean_absolute_difference_in_changes_between_members_as_percent_of_their_mean_size": 11.3}}}, {"quantity": "the barrier on the lowest free path found, in meV per formula unit", "methods_and_checks": ["DFT, from structures that the learned potential PET-MAD proposed. Each semilocal functional has its own relaxations, and any other method is a single point on those of r²SCAN+rVV10. A barrier is its top over the starting state, so it leaves out the larger climb from any lower structure on the way. On a free path the rows of atoms needn't reverse in step, so its barrier depends on the cell's size. The main method is r²SCAN+rVV10. The other methods have only the saddle that is highest in the main one. Barriers have no measured values. The nearest checks against measurements follow, for r²SCAN+rVV10. The steepest slope of a uniform reversal's energy against its polarisation, on the route where it's least, against the coercive fields along c of (111) HfO2 films with Ce, Y or Zr: 7.7 times as large on 5 values (mark 50%). This missed our marks. Films switch by nuclei and moving walls."], "members": [{"member": "Hf0.5Zr0.5O2", "r²SCAN+rVV10": 26.6, "r²SCAN": 26.1, "PBEsol": 25.2, "LDA": 20.9, "HSE06": 24.9}, {"member": "HfO2", "r²SCAN+rVV10": 37.2, "r²SCAN": 38.0, "PBEsol": 33.7, "LDA": 27.5, "HSE06": 34.1}, {"member": "ZrO2", "r²SCAN+rVV10": 16.4, "r²SCAN": 15.3, "PBEsol": 16.1, "LDA": 13.0, "HSE06": 14.6}], "agreement": {"margin": 2.0, "all methods": {"on_each_member's_sign": {"agree": 3, "disagree": 0}, "on_each_pair's_order": {"agree": 3, "disagree": 0}}, "r²SCAN against r²SCAN+rVV10": {"on_each_member's_sign": {"agree": 3, "disagree": 0}, "on_each_pair's_order": {"agree": 3, "disagree": 0}, "mean_difference": -0.267, "mean_absolute_difference_as_percent_of_the_mean_size": 3.0, "mean_absolute_difference_in_changes_between_members_as_percent_of_their_mean_size": 9.1}, "PBEsol against r²SCAN+rVV10": {"on_each_member's_sign": {"agree": 3, "disagree": 0}, "on_each_pair's_order": {"agree": 3, "disagree": 0}, "mean_difference": -1.73, "mean_absolute_difference_as_percent_of_the_mean_size": 6.5, "mean_absolute_difference_in_changes_between_members_as_percent_of_their_mean_size": 15.4}, "LDA against r²SCAN+rVV10": {"on_each_member's_sign": {"agree": 3, "disagree": 0}, "on_each_pair's_order": {"agree": 3, "disagree": 0}, "mean_difference": -6.27, "mean_absolute_difference_as_percent_of_the_mean_size": 23.4, "mean_absolute_difference_in_changes_between_members_as_percent_of_their_mean_size": 30.3}, "HSE06 against r²SCAN+rVV10": {"on_each_member's_sign": {"agree": 3, "disagree": 0}, "on_each_pair's_order": {"agree": 3, "disagree": 0}, "mean_difference": -2.2, "mean_absolute_difference_as_percent_of_the_mean_size": 8.2, "mean_absolute_difference_in_changes_between_members_as_percent_of_their_mean_size": 6.7}}}, {"quantity": "the polarisation that reverses by the tetragonal structure, in μC/cm²", "methods_and_checks": ["DFT, from structures that the learned potential PET-MAD proposed. Each semilocal functional has its own relaxations, and any other method is a single point on those of r²SCAN+rVV10. The nearest checks against measurements follow, for r²SCAN+rVV10. The polarisation by the tetragonal route, against spontaneous ones inferred from Y-doped HfO2 films: 12% off on 3 values (mark 20%). This met our marks. That polarisation, against √3 times the remanent one of (111) HfO2 films with Ce, Y or Zr: 2.1 times as large on 5 values (mark 20%); the changes are 46% off; 2 of 2 go the right way. This missed our marks. A remanent value counts only the part of a film that is polar and switches."], "members": [{"member": "Hf0.5Zr0.5O2", "r²SCAN+rVV10": 48.4, "r²SCAN": 46.8, "PBEsol": 49.2, "LDA": 51.0}, {"member": "HfO2", "r²SCAN+rVV10": 49.1, "r²SCAN": 47.4, "PBEsol": 49.5, "LDA": 51.6}, {"member": "ZrO2", "r²SCAN+rVV10": 48.0, "r²SCAN": 46.1, "PBEsol": 48.8, "LDA": 50.3}], "agreement": {"margin": 0.3, "all methods": {"on_each_member's_sign": {"agree": 3, "disagree": 0}, "on_each_pair's_order": {"agree": 2, "disagree": 0, "too_close_to_tell": 1}}, "r²SCAN against r²SCAN+rVV10": {"on_each_member's_sign": {"agree": 3, "disagree": 0}, "on_each_pair's_order": {"agree": 3, "disagree": 0}, "mean_difference": -1.73, "mean_absolute_difference_as_percent_of_the_mean_size": 3.6, "mean_absolute_difference_in_changes_between_members_as_percent_of_their_mean_size": 27.3}, "PBEsol against r²SCAN+rVV10": {"on_each_member's_sign": {"agree": 3, "disagree": 0}, "on_each_pair's_order": {"agree": 2, "disagree": 0, "too_close_to_tell": 1}, "mean_difference": 0.667, "mean_absolute_difference_as_percent_of_the_mean_size": 1.4, "mean_absolute_difference_in_changes_between_members_as_percent_of_their_mean_size": 36.4}, "LDA against r²SCAN+rVV10": {"on_each_member's_sign": {"agree": 3, "disagree": 0}, "on_each_pair's_order": {"agree": 3, "disagree": 0}, "mean_difference": 2.47, "mean_absolute_difference_as_percent_of_the_mean_size": 5.1, "mean_absolute_difference_in_changes_between_members_as_percent_of_their_mean_size": 27.3}}}, {"quantity": "the polarisation that reverses across the cation planes, in μC/cm²", "methods_and_checks": ["DFT, from structures that the learned potential PET-MAD proposed. Each semilocal functional has its own relaxations, and any other method is a single point on those of r²SCAN+rVV10. The nearest checks against measurements follow, for r²SCAN+rVV10. The polarisation by the tetragonal route, against spontaneous ones inferred from Y-doped HfO2 films: 12% off on 3 values (mark 20%). This met our marks. That polarisation, against √3 times the remanent one of (111) HfO2 films with Ce, Y or Zr: 2.1 times as large on 5 values (mark 20%); the changes are 46% off; 2 of 2 go the right way. This missed our marks. A remanent value counts only the part of a film that is polar and switches."], "members": [{"member": "Hf0.5Zr0.5O2", "r²SCAN+rVV10": 67.6, "r²SCAN": 68.7, "PBEsol": 67.3, "LDA": 67.4}, {"member": "HfO2", "r²SCAN+rVV10": 68.2, "r²SCAN": 69.2, "PBEsol": 67.9, "LDA": 67.7}, {"member": "ZrO2", "r²SCAN+rVV10": 67.1, "r²SCAN": 68.5, "PBEsol": 67.0, "LDA": 67.2}], "agreement": {"margin": 0.3, "all methods": {"on_each_member's_sign": {"agree": 3, "disagree": 0}, "on_each_pair's_order": {"agree": 1, "disagree": 0, "too_close_to_tell": 2}}, "r²SCAN against r²SCAN+rVV10": {"on_each_member's_sign": {"agree": 3, "disagree": 0}, "on_each_pair's_order": {"agree": 2, "disagree": 0, "too_close_to_tell": 1}, "mean_difference": 1.17, "mean_absolute_difference_as_percent_of_the_mean_size": 1.7, "mean_absolute_difference_in_changes_between_members_as_percent_of_their_mean_size": 36.4}, "PBEsol against r²SCAN+rVV10": {"on_each_member's_sign": {"agree": 3, "disagree": 0}, "on_each_pair's_order": {"agree": 2, "disagree": 0, "too_close_to_tell": 1}, "mean_difference": -0.233, "mean_absolute_difference_as_percent_of_the_mean_size": 0.3, "mean_absolute_difference_in_changes_between_members_as_percent_of_their_mean_size": 18.2}, "LDA against r²SCAN+rVV10": {"on_each_member's_sign": {"agree": 3, "disagree": 0}, "on_each_pair's_order": {"agree": 1, "disagree": 0, "too_close_to_tell": 2}, "mean_difference": -0.2, "mean_absolute_difference_as_percent_of_the_mean_size": 0.4, "mean_absolute_difference_in_changes_between_members_as_percent_of_their_mean_size": 54.5}}}]}